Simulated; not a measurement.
{"formula": "C8H17N3O4", "space_group": "P2_1", "property": "refractive index and optical absorption", "method": {"name": "r²SCAN+rVV10 by independent particles, moved to HSE06's gap, without excitons, local fields, phonons or spin–orbit coupling", "program": "dft", "known_error": "In our tests on three crystals of molecules or rare-gas atoms the refractive index was 6 to 9% too high, partly because their relaxed cells are denser than the measured ones."}, "notes": ["Local fields, which are strong in a molecule or a molecular ion, would lower the index most along its bonds, and can halve the birefringence, though they hardly changed a carbonate's.", "The onsets rest on HSE06's gap, which is too narrow in such crystals, and leave out excitons, which lower a real edge and so take back much of that error, or reverse it. In our two tests, that gap lay 0.3 and 0.4 eV above the measured edge of absorption.", "Coordinates of k are in the reciprocal axes of the conventional cell.", "The remaining notes are on the crystal's structure and ground state.", "In a crystal of molecules, the gap in r²SCAN+rVV10 was typically 35 to 45% narrower than by G₀W₀ in our tests."], "values": {"refractive_index_at_long_wavelengths": 1.57, "electronic_permittivity": 2.46, "refractive_index_at_589_nm": 1.58, "refractive_index_at_589_nm_by_polarisation": {"at 23° from a": 1.52, "at 27° from c": 1.6, "along b": 1.63}, "birefringence_at_long_wavelengths": 0.107, "birefringence_at_589_nm": 0.113, "abbe_number": 61, "onset_of_direct_absorption_at_1_per_μm_eV": 6.27, "onset_above_band_gap_eV": 0.09, "onset_of_direct_absorption_at_10_per_μm_eV": 6.68, "direct_absorption_at_589_nm_per_μm": 0, "efficiency_of_an_ideal_solar_cell_0.5_μm_thick_by_direct_absorption_percent": 0.0}, "structure": {"cell": {"a": 6.759, "b": 4.952, "c": 15.905, "beta": 93.84}, "sites": [["C", "2a", 0.0068, 0, 0.2514], ["C", "2a", 0.1044, 0.755, 0.4217], ["C", "2a", 0.2281, 0.7712, 0.9387], ["C", "2a", 0.2462, 0.9092, 0.3688], ["C", "2a", 0.2497, 0.653, 0.8513], ["C", "2a", 0.3758, 0.7275, 0.3184], ["C", "2a", 0.3739, 0.0965, 0.4252], ["C", "2a", 0.4258, 0.7821, 0.8115], ["H", "2a", -0.0014, 0.8949, 0.447], ["H", "2a", 0.0247, 0.5974, 0.3859], ["H", "2a", 0.0384, 0.8945, 0.7812], ["H", "2a", 0.0722, 0.6775, 0.0961], ["H", "2a", 0.1897, 0.6635, 0.4751], ["H", "2a", 0.2496, 0.3888, 0.9888], ["H", "2a", 0.2712, 0.4347, 0.8557], ["H", "2a", 0.281, 0.2395, 0.4566], ["H", "2a", 0.2935, 0.5585, 0.2899], ["H", "2a", 0.2862, 0.842, 0.0971], ["H", "2a", 0.3184, 0.366, 0.1311], ["H", "2a", 0.4092, 1.0021, 0.8135], ["H", "2a", 0.4394, 0.8448, 0.2688], ["H", "2a", 0.4188, 0.7215, 0.7449], ["H", "2a", 0.458, 0.9776, 0.4729], ["H", "2a", 0.4775, 0.2085, 0.3887], ["H", "2a", 0.4978, 0.6488, 0.3598], ["O", "2a", 0.0356, 0.2606, 0.7577], ["O", "2a", 0.1347, 0.0982, 0.3121], ["O", "2a", 0.2076, 0.0165, 0.9499], ["O", "2a", 0.3947, 0.1991, 0.1465], ["N", "2a", 0.0703, 0.7005, 0.7982], ["N", "2a", 0.2193, 0.6587, 0.0859], ["N", "2a", 0.2353, 0.5894, 1.0008]], "relaxed_in": "r²SCAN+rVV10", "starting_structure": "a measured one from the Crystallography Open Database"}, "ground_state": {"method": "r²SCAN+rVV10", "program": "dft", "energy_above_hull_meV_per_atom": 160, "magnetic_order": "none"}, "notes_on_the_results": {"notes": ["Every transition is moved up by 1.23 eV, which makes the least direct gap 6.25 eV, as in HSE06. The band gap in HSE06 is 6.17 eV, and without phonons nothing is absorbed between the two.", "The transition across r²SCAN+rVV10's least direct gap, at the zone-boundary point k = (0.5, 0, 0), is weak: its Kane energy 2|p|²/m is 0.10 eV, as a mean over polarisations. The first transition at that point whose mean Kane energy is 1 eV or more lies 0.47 eV higher.", "Some polarisation reaches 1 per μm at 6.25 eV, and at 6.52 eV all of them do, a spread of 0.27 eV. The first polarisation lies at 34° from c and the last at 45° from c, 80° apart.", "Up to 13 eV, the mean ε₂, smoothed by 0.1 eV, has peaks of 1.2 at 7.0 eV, 1.1 at 7.5 eV, 1.2 at 9.0 eV and 1.9 at 10.4 eV.", "The remaining notes are on the crystal's structure and ground state.", "Its volume ends 5% smaller than in the measured structure from which it began. The calculation leaves out thermal and zero-point expansion."]}, "run_times": {"this_property": ["HSE06 single point with band energies (64 atoms, 12 k-points, bands at 7 k-points): 37 s on 16 vCPUs (AMD EPYC).", "r²SCAN+rVV10 single point with independent-particle optics (64 atoms, 32 k-points, 228 bands, k·p interpolation between the k-points): 49 s on 16 vCPUs (AMD EPYC).", "r²SCAN+rVV10 single point with independent-particle optics (64 atoms, 32 k-points, 1 k-point for the optics, 98 empty bands): 44 s on 16 vCPUs (AMD EPYC).", "Together these used 35 vCPU-minutes."]}}